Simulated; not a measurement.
{"formula": "Cs2LiAl3F12", "space_group": "R-3m", "property": "point defect", "of": {"defect": "Cs vacancy"}, "method": {"name": "r²SCAN supercell at one k-point, searched from several starting structures in PBEsol, corrected for its size, and set against HSE06's band edges", "program": "VASP 6.6.1, with our DFT code for the band edges and the permittivity, and pydefect 0.10.1 for the correction"}, "notes": ["Charges from +1 to −1 were calculated, in a supercell of 72 atoms whose images lie 9.9 Å apart. There, at one mean-value k-point, away from Γ, VASP relaxed six defect structures with PBEsol, and then, with r²SCAN, the best at each charge that the defect held. A relaxation stops, often at its first step in the second functional, once it is predicted to gain under 4 meV more in the first or 8 meV in the second, and that gain is counted. One that runs out of steps may have up to 50 meV left. The size correction (after Kumagai and Oba) uses a static permittivity of 5.5 to 8.2 by axis.", "The remaining notes are on the crystal's structure and ground state.", "The gap of a halide in r²SCAN is typically 25 to 35% too narrow, by our tests."], "caution": "Some of these results are doubtful; see the notes after them.", "structure": {"cell": {"a": 6.974, "c": 17.488}, "sites": [["Cs", "6c", 0, 0, 0.373], ["Li", "3a", 0, 0, 0], ["Al", "9d", 0.5, 0, 0.5], ["F", "18h", 0.1255, 0.8745, 0.1821], ["F", "18h", 0.1385, 0.8615, 0.9317]], "relaxed_in": "r²SCAN", "starting_structure": "a measured one from the Crystallography Open Database"}, "values": {"stable_charges": null, "transition_levels": null, "formation_energy_with_fermi_level_at_valence_band_top_eV": null, "formation_energy_with_fermi_level_in_mid_gap_eV": null}, "ground_state": {"method": "r²SCAN", "program": "our DFT code", "energy_above_hull_meV_per_atom": 0, "magnetic_order": "none"}, "notes_on_the_results": {"notes": ["The band edges are HSE06's, by our DFT code, 9.6 eV apart. Aligned by the mean electrostatic potential, HSE06's valence-band top lies 1.13 eV below r²SCAN's, and its conduction-band bottom 0.17 eV above r²SCAN's, whose gap is 8.31 eV with the supercell's settings. Unless it is said below, a deep level stays put while those edges move, so its depth changes by that edge's shift.", "The defect's levels aren't settled, since at a charge of +1 a run didn't finish or didn't settle.", "The study goes on without counting those runs of the defect, so none of the numbers below is settled. That leaves no calculated state at a charge of +1, though one there may be stable. It may lie far lower, so any formation energy below may be far too high, and any charge beyond those that were calculated is a guess. As the Fermi level rises through the gap, the defect's charge goes from 0 to −1. (0/−1) lies 2.64 eV above the valence-band top and 6.97 eV below the conduction-band bottom: its hole traps itself on a single F (one with 1 Al, 2 Cs and 1 Li neighbours). That comes from the closed shell's own orbital, counted from the band edge, which avoids the self-interaction that spreads such a carrier. This level moves with that edge, so HSE06's shift is no part of its depth.", "At a charge of −1, its 18 nearest F (at first 3.02 to 3.67 Å away) move about 0.05 Å outwards. At a charge of 0 the defect has the trapped hole. 93% of its orbital is on one F. The F's bond to Al, of 1.75 Å, lengthens by 0.33 Å, its bond to Li, of 2.04 Å, lengthens by 0.24 Å, and its 2 bonds to Cs, of 3.40 Å, lengthen by between 0.09 and 0.43 Å. The F moves 0.20 Å relative to those neighbours.", "Formation energy, not settled: −1.41 eV with the Fermi level in mid-gap (0.76 eV at the valence-band top and −6.22 eV at the conduction-band bottom), under the conditions of growth that favour the defect most, with a chemical potential, counted from the element at 0 K, of −5.58 eV for Cs, in equilibrium with F₂ gas at 1000 K and 1 bar, solid AlF₃ from the Materials Project and solid Li₃AlF₆ from the Materials Project. Under the conditions that favour it least, it costs 4.72 eV more. Where the energy is below zero, the defect would form until it had moved the Fermi level.", "At a charge of 0 the defect can capture an electron from the conduction-band bottom, which frees 6.97 eV. Its luminescence isn't settled, since its levels aren't, so these numbers are only for information. The atoms then move, by 5.7 amu^½ Å in mass-weighted distance, and give 2.27 eV to phonons, so the emission peaks at 4.71 eV. Of that relaxation, 0.67 eV is the correction for the cell's size, mostly for the ions' polarisation beyond it. The motion and its forces are only those within the cell. By the forces that set off that motion, the phonons' mean energy is 53 meV, and so the Huang–Rhys factor is 43. That makes the band 0.81 eV wide at half its height in the cold, and 0.93 eV at 300 K. The two states' parabolas cross 2.4 eV up, which is the classical barrier to capture without light. Any error in HSE06's gap passes into these energies.", "At a charge of +1 at least one starting structure didn't settle, or rearranged the whole cell, and is left out."], "on_the_method": {"known_error": "This sort of defect wasn't checked systematically, but donors' levels deeper than 0.1 eV were 0.4 eV from measured ones on average, and anion vacancies' 0.6 eV; formation energies were 0.5 eV off for Schottky and Frenkel pairs, nearly all in halides, and a like calculation of neutral oxygen vacancies was 0.8 eV off."}}, "run_times": {"this_property": ["Our DFT code, r²SCAN single point (18 atoms, 50 k-points): 7 s on 4 vCPUs (AMD EPYC).", "Our DFT code, HSE06 single point with band energies (18 atoms, 3×3×3 k-mesh, bands at 1 k-point): 25 s on 16 vCPUs (AMD EPYC).", "Our DFT code, r²SCAN single point with band energies (18 atoms, 108 k-points, bands at 4 k-points): 10 s on 4 vCPUs (AMD EPYC).", "Our DFT code, r²SCAN DFPT Γ-point phonons, permittivity and Born charges with their ground state (18 atoms, 50 k-points, further k-points of its own for the field's response): 27 s on 16 vCPUs (AMD EPYC).", "pydefect, finite-size charge corrections, 13 runs: 2 to 4 s each on 4 vCPUs (Intel Xeon), summing to 30 s.", "Its runs, timed or not, include those on the perfect crystal, and any on an element, but not those behind its hull of competing phases."]}}